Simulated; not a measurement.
{"formula": "Zr2Ir5Sn", "space_group": "Pbam", "property": "relaxed structure and formation energy", "method": {"name": "r²SCAN", "program": "our DFT code", "known_error": "On alloys and other crystals with few anions or none in our tests, it missed measured formation enthalpies by 0.05 eV per atom and volumes by 1.5% on average. Its competing phases and elements may have used any of our builds. Put on one zero, their energies agreed within 0.13 meV per atom in nine of ten, but about one magnetic run in fifty ended in another state."}, "notes": ["A learned potential took the relaxation's first steps, and DFT finished it. No distortion of lower symmetry was looked for, except any that an order of spins or orbitals brings, so the crystal may be unstable against one.", "The values with spin–orbit coupling rest on a further run, with no atom moved. All the others leave it out. In our tests on six compounds, our DFT code and VASP differed by 0.01 eV per atom on average in the coupling's effect on the formation energy.", "The hull is built from a list of measured and predicted phases of these elements, in the same method. Most of those were relaxed by a learned potential and then loosely by DFT, which in a few left the potential's cell as it was.", "In our tests the cohesive energies of 22 transition metals missed by 0.4 eV per atom on average, and a compound carries its elements' errors in proportion.", "The states at the Fermi level are averaged over about 0.1 eV.", "A label such as Ir1 counts that element's sites, in the structure's order.", "The formation energy is relative to ω-Zr (lower in r²SCAN than its usual form), fcc Ir and grey Sn.", "Our list of phases has no other structure of this formula, so none was compared.", "r²SCAN puts grey tin, the reference for Sn, about 0.1 eV per atom too far below white tin, the metal (against the real difference in Mehl et al., arXiv:2010.07168). So a metal's formation energy can be about 0.1 eV too high for each Sn atom, as our fit to measured intermetallics also finds, with a wide scatter. That changes its energy above the hull only where elemental Sn is a competing phase."], "structure": {"cell": {"a": 5.651, "b": 11.225, "c": 4.102}, "sites": [["Zr", "4g", 0.2012, 0.138, 0], ["Ir", "2b", 0, 0, 0.5], ["Ir", "4g", 0.2205, 0.3799, 0], ["Ir", "4h", 0.0387, 0.7517, 0.5], ["Sn", "2d", 0, 0.5, 0.5]], "relaxed_in": "r²SCAN", "before_relaxation": {"source": "a guess, made by putting other elements into another crystal's structure, and relaxing or resizing it with learned potentials", "space_group": "Pbam", "cell": {"a": 5.651, "b": 11.253, "c": 4.104}, "sites": [["Zr", "4g", 0.2002, 0.1381, 0], ["Ir", "2b", 0, 0, 0.5], ["Ir", "4g", 0.2181, 0.3803, 0], ["Ir", "4h", 0.0401, 0.7532, 0.5], ["Sn", "2d", 0, 0.5, 0.5]]}}, "values": {"formation_energy_eV_per_atom": -0.793, "energy_above_hull_meV_per_atom": 0, "cohesive_energy_eV_per_atom": 7.08, "band_gap_eV": 0.0, "states_at_fermi_level_per_eV_per_atom": 0.34, "unenhanced_sommerfeld_coefficient_mJ_per_K2_per_mol_of_atoms": 0.81, "density_g_per_cm3": 16.11, "volume_Å3_per_atom": 16.26, "magnetic_order": "none", "formation_energy_with_spin_orbit_eV_per_atom": -0.77, "band_gap_with_spin_orbit_eV": 0.0, "states_at_fermi_level_with_spin_orbit_per_eV_per_atom": 0.36, "dimensions_of_bonding": 3, "is_polar": false, "nearest_neighbours_Å": {"Zr–Ir": 2.72, "Ir–Sn": 2.75, "Ir–Ir": 2.8}, "neighbours": {"Zr": "10 Ir at 2.72 to 2.94 Å and 2 Sn at 3.08 Å [cuboctahedron]", "Ir1": "6 Ir (2 at 2.80 and 4 at 2.92 Å), 4 Zr at 2.81 Å and 2 Sn at 2.83 Å [cuboctahedron]", "Ir2": "4 Zr (2 at 2.72, 1 at 2.93 and 1 at 2.94 Å), 2 Sn at 2.75 Å and 6 Ir (2 at 2.85 and 4 at 2.92 Å) [cuboctahedron]", "Ir3": "4 Zr (2 at 2.75 and 2 at 2.83 Å), 7 Ir at 2.80 to 2.92 Å and 1 Sn at 2.83 Å [cuboctahedron]", "Sn": "8 Ir (4 at 2.75 and 4 at 2.83 Å) and 4 Zr at 3.08 Å [cuboctahedron]"}, "shortest_distances_of_other_pairs_Å": {"Zr–Zr": 3.78}, "lowest_mixture_of_other_formulas": [{"formula": "ZrIr3", "space_group": "Pm-3m", "share_of_atoms": 0.7, "formation_energy_eV_per_atom": -0.802, "structure_is_from": "the Materials Project"}, {"formula": "ZrIrSn", "space_group": "P-62c", "share_of_atoms": 0.225, "formation_energy_eV_per_atom": -0.832, "structure_is_from": "the Materials Project"}, {"formula": "IrSn2", "space_group": "Fm-3m", "share_of_atoms": 0.075, "formation_energy_eV_per_atom": -0.298, "structure_is_from": "the Materials Project"}], "energy_above_that_mixture_meV_per_atom": -23}, "notes_on_the_results": {"notes": ["The relaxed crystal is itself among the listed phases, one built by analogy with a form of Zr₂Rh₅Sn.", "No lower state came from starting with parallel spins."]}, "run_times": {"relaxation_and_ground_state": ["The learned potential PET-MAD, first guess at the structure, which DFT may not use (16 atoms): 11 s on 4 vCPUs (AMD EPYC).", "Our DFT code, r²SCAN single point, 2 runs (16 atoms): 20 s (140 k-points, light settings) and 31 s (32 k-points, spin-polarised) on 4 vCPUs (AMD EPYC).", "Our DFT code, r²SCAN single point, 3 runs (16 atoms): from 11 s (140 k-points, spin-polarised, light settings) to 14 s (378 k-points) on 16 vCPUs (AMD EPYC), summing to 37 s.", "Our DFT code, r²SCAN relaxation (16 atoms, 140 k-points, 5 steps): 14 s on 16 vCPUs (AMD EPYC).", "Our DFT code, r²SCAN single point with band energies (16 atoms, 180 k-points, bands at 170 k-points): 22 s on 16 vCPUs (AMD EPYC).", "Our DFT code, r²SCAN single point with density of states (16 atoms, 72 k-points, 576-point k-mesh for the density of states): 9 s on 16 vCPUs (AMD EPYC).", "Our DFT code, r²SCAN+SOC single point with density of states (16 atoms, 72 k-points, 576-point k-mesh for the density of states): 46 s on 16 vCPUs (AMD EPYC).", "Together these used 38 vCPU-minutes."]}}